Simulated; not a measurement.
{"formula": "Sc2CoSi", "space_group": "Amm2", "property": "altermagnetism and spin splitting", "method": {"name": "r²SCAN", "program": "dft", "known_error": "Its classing of a given order agreed with a second analysis for all 137 antiferromagnets in our tests, so it is as sure as the calculated order and structure."}, "notes": ["The remaining notes are on the crystal's structure and ground state.", "r²SCAN puts the magnetic metals Cr, Fe and Co too low in energy beside many of their compounds, so one that has been made can seem unstable, most of all where that element is among its competing phases.", "r²SCAN can give a metal moments that are too large, or that the real one lacks, and can choose the wrong order."], "values": {"is_altermagnet": false, "largest_spin_moment_within_a_sphere_μB": 1.27}, "structure": {"cell": {"a": 4.012, "b": 3.426, "c": 10.127}, "sites": [["Sc", "2a", 0, 0, 0], ["Sc", "2b", 0.5, 0, 0.2912], ["Co", "2a", 0, 0, 0.7111], ["Si", "2b", 0.5, 0, 0.578]], "relaxed_in": "r²SCAN", "starting_structure": "a calculated one from the Alexandria database"}, "ground_state": {"method": "r²SCAN", "program": "dft", "energy_above_hull_meV_per_atom": 110, "magnetic_order": "antiferromagnetic"}, "notes_on_the_results": {"notes": ["In the calculated order, spins are parallel out to 5.28 Å, and opposed in all of the Co–Co pairs at 5.35 Å and in all at 6.68 Å. The real crystal's pattern can be another.", "It isn't an altermagnet, since a translation takes one spin's atoms to the other's, which makes the two spins' bands the same at every k-point. None of the orders that were searched is one."]}}